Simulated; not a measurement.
{"series": "Scattering at one chosen face of each conductor, with about half of a further layer, on the sites nearest to one point", "what_changes": "the conductor, and with it the face", "about": "These values are gathered from the members' own records, and the series may have further members that aren't given here. A pair of members is compared in the methods that have both. The methods disagree on it if two put it in opposite orders, each by more than any stated margin, and it's otherwise too close to tell if one is within that margin. Signs are counted likewise. A percentage is null where the mean size is within the margin. Agreement between methods doesn't show that they're right.", "quantities": [{"quantity": "drift_lost", "methods_and_checks": ["Plane-wave PAW DFT in the DFT code gave the probabilities with which the face reflects each Bloch state at the Fermi level of a half-infinite crystal into each other one. Boltzmann's equation then gave what that costs a current along the face, with the crystal's own band velocities and one mean free path for all states. Nothing is fitted. Structures were relaxed in r²SCAN (with rVV10 under a sheet), in cells about 1 nm wide, but for steps and ordered layers. A learned potential first relaxed any defects and roughness, and annealed or melted any cover that was laid at random, which may have ordered. All methods share those structures. Faces and their endings were chosen by their geometry, and not by their energies. drift_lost is 0 for a face that keeps every electron's velocity along it, and 1 for a diffuse one, and it passes 1 where electrons are turned back. One minus it is the specularity that gives a thick film the same resistivity under Fuchs' boundary condition on this crystal's own Fermi surface. That isn't the one that the free-electron formula would fit, nor the share that keeps its wavevector. The added resistivity times the thickness is for one such face on a film that is much thicker than the mean free path, and doesn't depend on that path. Both are means over the current's directions in the face, unless one is named. A point defect's cross-section is the rise in drift_lost over the flat bare face's, times the area for each defect. The atoms are frozen. Left out are roughness on scales beyond the cell, any conduction by surface states or by a covering layer itself, collisions while an electron lingers at the face, and a thin film's own quantised bands. This method missed its lab check. The main method differed from 14 measured rises in resistivity of thin single-crystal films, of 6 elemental metals, by a factor of 1.8 on average (all too low), with a guessed roughness or cover and the other face diffuse. In the one magnet it was over fourfold too low. It differed from 12 measured effects of covering or roughening a face by a factor of 2.0 on average, and on differences between one metal's covers did hardly better than predicting none. Nearly all of those measurements are from one laboratory. No compound has a firm check. Earlier calculations of scattering at faces missed too. For adsorbates in eight small cells, a cutoff of 570 eV, a thicker slab and a denser self-consistent mesh each moved drift_lost by at most 1.5%, four times the summed k-points by at most 3% (but one bare face's by 7%), and a deeper and finer relaxation by at most 6%. Cells 1.5 times as wide moved it by at most 3% for four rough faces and by +13% for an oxidised one, and raised four lone adsorbates' cross-sections by 0 to 23%. A smearing of 0.2 eV can itself change a face's reflections. Quantum wave packets, in tight-binding models fitted to DFT, were run on wide unrelaxed films 4 to 10 nm thick, with a lifetime of 15 fs. Their rise over the bulk's resistivity was the following multiple of this model's for the same finite film: 1.07 to 1.4 for rough Cu(111) and Cu(100), 1.4 to 1.6 for rough Rh(111), 1.6 to 2.4 for rough Mo(100), 0.8 to 0.9 for flat Cu(111), 1.2 to 1.3 for flat Rh(111), and 1.6 to 1.9 for flat Mo(100). On flat Cu(100) they gave a rise of 2 to 4%, where this model gives under 0.5%."], "members": [{"member": "Cu(111)", "note": "It has one in each 89 Å². A whole layer of the conductor is 2.06 Å thick.", "r²SCAN": 0.557, "PBEsol": 0.559, "LAK": 0.562}, {"member": "Al(111)", "note": "It has one in each 111 Å². A whole layer of the conductor is 2.31 Å thick.", "r²SCAN": 0.938, "PBEsol": 0.924, "LAK": 0.947}, {"member": "Co(0001)"}, {"member": "CoAl(110)"}, {"member": "CoSi2(111), ending in Si that lies 0.77 Å above the next layer, of Co", "note": "It has one in each 147 Å². A whole layer of the conductor is 3.07 Å thick.", "r²SCAN": 0.752, "PBEsol": 0.758, "LAK": 0.753}, {"member": "CuAl2(110), ending in Al that lies 1.35 Å above the next layer, of Al (cut 1)", "note": "It has one in each 163 Å². A whole layer of the conductor is 4.24 Å thick.", "r²SCAN": 0.856, "PBEsol": 0.849, "LAK": 0.85}, {"member": "Ir(111)", "note": "It has one in each 102 Å². A whole layer of the conductor is 2.22 Å thick.", "r²SCAN": 0.825, "PBEsol": 0.819, "LAK": 0.831, "PBEsol+SOC": 0.806}, {"member": "IrAl(110)", "note": "It has one in each 101 Å². A whole layer of the conductor is 2.12 Å thick. Its own record has a doubt."}, {"member": "Mo(110)", "note": "It has one in each 112 Å². A whole layer of the conductor is 2.23 Å thick.", "r²SCAN": 0.771, "PBEsol": 0.789, "LAK": 0.767}, {"member": "NiAl(110)", "note": "It has one in each 93 Å². A whole layer of the conductor is 2.02 Å thick.", "r²SCAN": 0.777, "PBEsol": 0.754, "LAK": 0.786}, {"member": "NiSi(010)", "note": "It has one in each 114 Å². A whole layer of the conductor is 1.67 Å thick.", "r²SCAN": 0.838, "PBEsol": 0.833, "LAK": 0.836}, {"member": "NiSi2(111), ending in Si that lies 0.78 Å above the next layer, of Ni", "note": "It has one in each 151 Å². A whole layer of the conductor is 3.11 Å thick.", "r²SCAN": 0.71, "PBEsol": 0.716, "LAK": 0.729}, {"member": "Rh(111)", "note": "It has one in each 100 Å². A whole layer of the conductor is 2.19 Å thick.", "r²SCAN": 0.877, "PBEsol": 0.868, "LAK": 0.903}, {"member": "RhAl(110)", "note": "It has one in each 100 Å². A whole layer of the conductor is 2.11 Å thick. Its own record has a doubt."}, {"member": "Ru(0001)", "note": "It has one in each 101 Å². A whole layer of the conductor is 2.13 Å thick.", "r²SCAN": 0.713, "PBEsol": 0.719, "LAK": 0.699}, {"member": "RuAl(110)", "note": "It has one in each 101 Å². A whole layer of the conductor is 2.11 Å thick.", "r²SCAN": 0.747, "PBEsol": 0.749, "LAK": 0.755}, {"member": "TiSi2(001)", "note": "It has one in each 157 Å². A whole layer of the conductor is 2.13 Å thick. In this cell the flat bare face is reconstructed, with its outermost atoms 0.16 Å rms off the crystal's period. It may differ in another cell or when warm.", "r²SCAN": 0.753, "PBEsol": 0.751, "LAK": 0.753}, {"member": "W(110)", "note": "It has one in each 114 Å². A whole layer of the conductor is 2.24 Å thick.", "r²SCAN": 0.703, "PBEsol": 0.732, "LAK": 0.685, "PBEsol+SOC": 0.741}]}, {"quantity": "one face's added resistivity times the film's thickness, in µΩ cm nm", "methods_and_checks": ["Plane-wave PAW DFT in the DFT code gave the probabilities with which the face reflects each Bloch state at the Fermi level of a half-infinite crystal into each other one. Boltzmann's equation then gave what that costs a current along the face, with the crystal's own band velocities and one mean free path for all states. Nothing is fitted. Structures were relaxed in r²SCAN (with rVV10 under a sheet), in cells about 1 nm wide, but for steps and ordered layers. A learned potential first relaxed any defects and roughness, and annealed or melted any cover that was laid at random, which may have ordered. All methods share those structures. Faces and their endings were chosen by their geometry, and not by their energies. drift_lost is 0 for a face that keeps every electron's velocity along it, and 1 for a diffuse one, and it passes 1 where electrons are turned back. One minus it is the specularity that gives a thick film the same resistivity under Fuchs' boundary condition on this crystal's own Fermi surface. That isn't the one that the free-electron formula would fit, nor the share that keeps its wavevector. The added resistivity times the thickness is for one such face on a film that is much thicker than the mean free path, and doesn't depend on that path. Both are means over the current's directions in the face, unless one is named. A point defect's cross-section is the rise in drift_lost over the flat bare face's, times the area for each defect. The atoms are frozen. Left out are roughness on scales beyond the cell, any conduction by surface states or by a covering layer itself, collisions while an electron lingers at the face, and a thin film's own quantised bands. This method missed its lab check. The main method differed from 14 measured rises in resistivity of thin single-crystal films, of 6 elemental metals, by a factor of 1.8 on average (all too low), with a guessed roughness or cover and the other face diffuse. In the one magnet it was over fourfold too low. It differed from 12 measured effects of covering or roughening a face by a factor of 2.0 on average, and on differences between one metal's covers did hardly better than predicting none. Nearly all of those measurements are from one laboratory. No compound has a firm check. Earlier calculations of scattering at faces missed too. For adsorbates in eight small cells, a cutoff of 570 eV, a thicker slab and a denser self-consistent mesh each moved drift_lost by at most 1.5%, four times the summed k-points by at most 3% (but one bare face's by 7%), and a deeper and finer relaxation by at most 6%. Cells 1.5 times as wide moved it by at most 3% for four rough faces and by +13% for an oxidised one, and raised four lone adsorbates' cross-sections by 0 to 23%. A smearing of 0.2 eV can itself change a face's reflections. Quantum wave packets, in tight-binding models fitted to DFT, were run on wide unrelaxed films 4 to 10 nm thick, with a lifetime of 15 fs. Their rise over the bulk's resistivity was the following multiple of this model's for the same finite film: 1.07 to 1.4 for rough Cu(111) and Cu(100), 1.4 to 1.6 for rough Rh(111), 1.6 to 2.4 for rough Mo(100), 0.8 to 0.9 for flat Cu(111), 1.2 to 1.3 for flat Rh(111), and 1.6 to 1.9 for flat Mo(100). On flat Cu(100) they gave a rise of 2 to 4%, where this model gives under 0.5%."], "members": [{"member": "Cu(111)", "note": "It has one in each 89 Å². A whole layer of the conductor is 2.06 Å thick.", "r²SCAN": 6.5, "PBEsol": 6.46, "LAK": 6.6}, {"member": "Al(111)", "note": "It has one in each 111 Å². A whole layer of the conductor is 2.31 Å thick.", "r²SCAN": 8.88, "PBEsol": 8.25, "LAK": 9.16}, {"member": "Co(0001)"}, {"member": "CoAl(110)"}, {"member": "CoSi2(111), ending in Si that lies 0.77 Å above the next layer, of Co", "note": "It has one in each 147 Å². A whole layer of the conductor is 3.07 Å thick.", "r²SCAN": 14.2, "PBEsol": 14.09, "LAK": 14.35}, {"member": "CuAl2(110), ending in Al that lies 1.35 Å above the next layer, of Al (cut 1)", "note": "It has one in each 163 Å². A whole layer of the conductor is 4.24 Å thick.", "r²SCAN": 11.21, "PBEsol": 10.61, "LAK": 11.43}, {"member": "Ir(111)", "note": "It has one in each 102 Å². A whole layer of the conductor is 2.22 Å thick.", "r²SCAN": 4.83, "PBEsol": 4.81, "LAK": 4.92, "PBEsol+SOC": 5.02}, {"member": "IrAl(110)", "note": "It has one in each 101 Å². A whole layer of the conductor is 2.12 Å thick. Its own record has a doubt."}, {"member": "Mo(110)", "note": "It has one in each 112 Å². A whole layer of the conductor is 2.23 Å thick.", "r²SCAN": 8.12, "PBEsol": 8.09, "LAK": 8.34}, {"member": "NiAl(110)", "note": "It has one in each 93 Å². A whole layer of the conductor is 2.02 Å thick.", "r²SCAN": 10.75, "PBEsol": 10.37, "LAK": 10.93}, {"member": "NiSi(010)", "note": "It has one in each 114 Å². A whole layer of the conductor is 1.67 Å thick.", "r²SCAN": 18.17, "PBEsol": 18.1, "LAK": 18.18}, {"member": "NiSi2(111), ending in Si that lies 0.78 Å above the next layer, of Ni", "note": "It has one in each 151 Å². A whole layer of the conductor is 3.11 Å thick.", "r²SCAN": 21.51, "PBEsol": 20.29, "LAK": 22.84}, {"member": "Rh(111)", "note": "It has one in each 100 Å². A whole layer of the conductor is 2.19 Å thick.", "r²SCAN": 4.55, "PBEsol": 4.53, "LAK": 4.67}, {"member": "RhAl(110)", "note": "It has one in each 100 Å². A whole layer of the conductor is 2.11 Å thick. Its own record has a doubt."}, {"member": "Ru(0001)", "note": "It has one in each 101 Å². A whole layer of the conductor is 2.13 Å thick.", "r²SCAN": 5.1, "PBEsol": 5.17, "LAK": 5.01}, {"member": "RuAl(110)", "note": "It has one in each 101 Å². A whole layer of the conductor is 2.11 Å thick.", "r²SCAN": 8.15, "PBEsol": 8.14, "LAK": 8.27}, {"member": "TiSi2(001)", "note": "It has one in each 157 Å². A whole layer of the conductor is 2.13 Å thick. In this cell the flat bare face is reconstructed, with its outermost atoms 0.16 Å rms off the crystal's period. It may differ in another cell or when warm.", "r²SCAN": 12.36, "PBEsol": 12.4, "LAK": 12.32}, {"member": "W(110)", "note": "It has one in each 114 Å². A whole layer of the conductor is 2.24 Å thick.", "r²SCAN": 10.23, "PBEsol": 9.82, "LAK": 11.18, "PBEsol+SOC": 11.68}]}]}